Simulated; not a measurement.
{"formula": "Ni5As4", "space_group": "C2/m", "property": "electric field gradients and quadrupole couplings", "method": {"name": "r²SCAN", "program": "our DFT code", "known_error": "In our tests on 74 crystals, 83 quadrupole couplings of various elements lay typically 10% from the measured ones, and within 25% four times in five, though small ones can be far off."}, "notes": ["The gradients are for atoms at rest. Vzz is the tensor's principal value of largest size. A coupling is the size of eQVzz/h, for the isotope's tabulated quadrupole moment Q (Stone, IAEA, INDC(NDS)-0833, 2021). A site's number counts its element's sites in the structure's order."], "caution": "Some of these results are doubtful; see the notes after them.", "structure": {"cell": {"a": 12.163, "b": 3.521, "c": 8.128, "beta": 131.78}, "sites": [["Ni", "2a", 0, 0, 0], ["Ni", "4i", 0.3054, 0, 0.9055], ["Ni", "4i", 0.4204, 0, 0.7152], ["As", "4i", 0.0753, 0, 0.7923], ["As", "4i", 0.2495, 0, 0.3343]], "relaxed_in": "r²SCAN", "starting_structure": "a calculated one from the Alexandria database"}, "values": {"sites": {"Ni1": {"Vzz_1e21_V_per_m2": -3.74, "asymmetry": 0.38, "isotope": "61Ni", "quadrupole_coupling_size_MHz": 14.6, "highest_NQR_line_MHz": 7.49}, "Ni2": {"Vzz_1e21_V_per_m2": -2.7, "asymmetry": 0.43, "isotope": "61Ni", "quadrupole_coupling_size_MHz": 10.6, "highest_NQR_line_MHz": 5.46}, "Ni3": {"Vzz_1e21_V_per_m2": -2.51, "asymmetry": 0.87, "isotope": "61Ni", "quadrupole_coupling_size_MHz": 9.84, "highest_NQR_line_MHz": 5.5}, "As1": {"Vzz_1e21_V_per_m2": 7.08, "asymmetry": 0.78, "Vzz_axis": "at 85° to its shortest bond (to Ni)", "isotope": "75As", "quadrupole_coupling_size_MHz": 53.3, "highest_NQR_line_MHz": 29.2}, "As2": {"Vzz_1e21_V_per_m2": -10.3, "asymmetry": 0.75, "Vzz_axis": "towards a neighbouring Ni", "isotope": "75As", "quadrupole_coupling_size_MHz": 77.5, "highest_NQR_line_MHz": 42.2}}}, "ground_state": {"method": "r²SCAN", "program": "our DFT code", "energy_above_hull_meV_per_atom": 98, "magnetic_order": "none"}, "notes_on_the_results": {"notes": ["By Löwdin's projections, As1's p orbital along the axis of Vzz holds 1.19 electrons, and the two across it 1.24 each on average; As2's p orbital along the axis of Vzz holds 1.28 electrons, and the two across it 1.16 each on average. These counts move charge from anions to cations, so they compare only between sites with like neighbours, and to about 0.03 electron. In our tests an imbalance of under 0.2 electron followed the gradient poorly.", "The gradient at Ni1, Ni2 and Ni3 is less sure than the known error says. In our repeats of gradients over 0.3 × 10²¹ V/m² that passed our other checks, our DFT code's and VASP's sizes differed by over a quarter at 17 of 48 sites of Ni and 12 of 44 of Ir, against 4% of all others.", "At Ni1, Ni2 and Ni3, a coarser mesh of k-points may change the gradient by up to a quarter, or by 0.04 × 10²¹ V/m² where it is small.", "Where the asymmetry is near 1, Vzz's sign and axis say little.", "The remaining notes are on the crystal's structure and ground state.", "Another structure of this formula, one built by analogy with a form of Ni₅P₄, in space group P6_3mc, lies 44 meV per atom below the crystal."]}, "run_times": {"this_property": ["Our DFT code, r²SCAN single point with electric field gradients, 2 runs (9 atoms): 20 s (1,536 k-points) and 62 s (3,000 k-points) on 16 vCPUs.", "Our DFT code, r²SCAN single point (9 atoms, 648 k-points): 28 s on 16 vCPUs (Intel Xeon).", "Together these used 29 vCPU-minutes."]}}